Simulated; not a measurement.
{"formula": "C5H6N2", "space_group": "P2_12_12_1", "property": "refractive index and optical absorption", "method": {"name": "r²SCAN+rVV10 by independent particles, moved to HSE06's gap, without excitons, local fields, phonons or spin–orbit coupling", "program": "dft", "known_error": "In our tests on three crystals of molecules or rare-gas atoms the refractive index was 6 to 9% too high, partly because their relaxed cells are denser than the measured ones."}, "notes": ["Local fields, which are strong in a molecule or a molecular ion, would lower the index most along its bonds, and can halve the birefringence.", "The onsets rest on HSE06's gap, which is too narrow in such crystals, and leave out excitons, which lower a real edge and so take back much of that error, or reverse it. In our two tests, that gap lay 0.3 and 0.4 eV above the measured edge of absorption.", "Coordinates of k are in the reciprocal axes of the conventional cell.", "The remaining notes are on the crystal's structure and ground state.", "In a crystal of molecules, the gap in r²SCAN+rVV10 was typically 35 to 45% narrower than by G₀W₀ in our tests."], "structure": {"cell": {"a": 5.385, "b": 7.012, "c": 11.877}, "sites": [["C", "4a", 0.0238, 0.0422, 0.0309], ["C", "4a", 0.062, 0.6375, 0.372], ["C", "4a", 0.0777, 0.1301, 0.2255], ["C", "4a", 0.126, 0.0548, 0.6432], ["C", "4a", 0.2506, 0.9432, 0.0415], ["H", "4a", 0.0102, 0.5011, 0.639], ["H", "4a", 0.0474, 0.6326, 0.8478], ["H", "4a", 0.0111, 0.2044, 0.3], ["H", "4a", 0.173, 0.135, 0.4709], ["H", "4a", 0.2348, 0.7167, 0.3731], ["H", "4a", 0.2517, 0.6283, 0.5754], ["N", "4a", 0.1026, 0.5423, 0.5671], ["N", "4a", 0.2054, 0.9626, 0.7355]], "relaxed_in": "r²SCAN+rVV10", "starting_structure": "a measured one from the Crystallography Open Database"}, "values": {"refractive_index_at_long_wavelengths": 1.81, "electronic_permittivity": 3.28, "refractive_index_at_589_nm": 1.86, "refractive_index_at_589_nm_by_polarisation": {"along a": 1.88, "along b": 1.66, "along c": 2.03}, "birefringence_at_long_wavelengths": 0.327, "birefringence_at_589_nm": 0.374, "abbe_number": 21, "onset_of_direct_absorption_at_1_per_μm_eV": 4.62, "onset_above_band_gap_eV": 0.01, "onset_of_direct_absorption_at_10_per_μm_eV": 4.71, "direct_absorption_at_589_nm_per_μm": 0, "efficiency_of_an_ideal_solar_cell_0.5_μm_thick_by_direct_absorption_percent": 0.0}, "ground_state": {"method": "r²SCAN+rVV10", "program": "dft", "energy_above_hull_meV_per_atom": 154, "magnetic_order": "none"}, "notes_on_the_results": {"notes": ["Every transition is moved up by 0.84 eV, which makes the least direct gap 4.62 eV, as in HSE06. That is also its band gap, to within 0.02 eV.", "The transition across r²SCAN+rVV10's least direct gap, at a point near k = (0.39, 0.24, 0), is weak: its Kane energy 2|p|²/m is 0.42 eV, as a mean over polarisations (0.61 along a, 0.14 along b and 0.50 along c). That is summed over the 2 transitions within about 0.03 eV of the lowest. The first transition at that point whose mean Kane energy is 1 eV or more lies 0.51 eV higher. But absorption is strong just above that gap, so the transition across the least direct gap doesn't describe the edge.", "Up to 12 eV, the mean ε₂, smoothed by 0.1 eV, has peaks of 8.1 at 5.3 eV, 4.2 at 6.1 eV, 1.8 at 8.3 eV and 1.9 at 10.8 eV.", "The remaining notes are on the crystal's structure and ground state.", "Its volume ends 6% smaller than in the measured structure from which it began. The calculation leaves out thermal and zero-point expansion."]}, "run_times": {"this_property": ["HSE06 single point with band energies (52 atoms, 18 k-points, bands at 7 k-points): 41 s on 16 vCPUs (AMD EPYC).", "r²SCAN+rVV10 single point with independent-particle optics (52 atoms, 40 k-points, 20-point k-mesh for the optics, 188 bands, k·p interpolation between the k-points): 40 s on 16 vCPUs (AMD EPYC).", "r²SCAN+rVV10 single point with independent-particle optics (52 atoms, 40 k-points, 1 k-point for the optics, 76 empty bands): 24 s on 16 vCPUs (AMD EPYC).", "Together these used 28 vCPU-minutes."]}}